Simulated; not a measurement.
{"material": "amorphous C₈₅H₁₅ at 3.318 g/cm³", "family": "covalent amorphous films", "design": {"base": "C", "second": "H", "second_percent": 15, "third": null, "third_percent": 0, "fourth": null, "fourth_percent": 0, "packing": 105}, "nominal_atomic_percent": {"C": 85.0, "H": 15.0}, "method": "One cell of this glass, which learned potentials quenched from the melt and DFT then relaxed. One cell's values scatter about the glass's. Springs hindered gas molecules from forming while it was hot, and where there is Si they also hinder any O from bonding to C or H. The density is an input. So fast a quench leaves far more dangling bonds than a real film has, and the composition may really crystallise or unmix. VASP then calculated the cells in r²SCAN+rVV10 at one k-point, without spin. A cell counts as relaxed if no force is over 0.15 eV/Å. A learned potential proposes how the ions follow a strain or a field, and directions in which it slides are pinned. That can leave one cell's modulus a fifth too high. The moduli are Voigt's averages, an upper bound. Neighbours are counted within 0.4 Å of the sum of their covalent radii but not across four-membered rings, and their means are over the atoms other than hydrogen. The mean bond length averages each kind of bond's median, and leaves out bonds to hydrogen. The formation energy is from the elements' crystals and molecules, whose runs had their own cutoff and k-meshes, with no correction. The electrons' responses are plain r²SCAN's. The spectrum is of independent electrons on a finer mesh, with the empty bands raised by HSE06's shift. The index is at 633 nm, from ε∞ in a finite field, with that spectrum's dispersion. A defect's absorption can pull a cell's index below √ε∞.", "check_against_measurements": {"summary": "Against measurements on deposited films, at their measured densities, this method's mean error, and its root-mean-square error in a change, were: Young's modulus 15% high and 31% (9 cases, and 4 with no value); index 31% high and 76% (10 cases, and 7 with no value); dielectric constant κ 4% low and 23% (13 cases, and 1 with no value). Over amorphous materials of all sorts, they were 1% high and 2% for 50 bond lengths, and 1% high and 13% for 53 coordination numbers. The index did no better than predicting no change. No formation energy or thermal conductivity was compared.", "properties": {"Young's modulus": {"bar": "missed, with an error in a change of 31%, against a bar of 22% and 143% for predicting no change", "least_change_taken_as_resolved": "37%"}, "dielectric constant κ": {"bar": "missed, with an error in a change of 23%, against a bar of 15% and 40% for predicting no change", "least_change_taken_as_resolved": "27%"}, "mean bond length": {"bar": "missed, with an error in a change of 2.7% among films, against a bar of 2% and 22% for predicting no change", "least_change_taken_as_resolved": "4%"}, "mean coordination number": {"bar": "missed, with an error in a change of 13% (15% among films), against a bar of 10% and 69% for predicting no change", "least_change_taken_as_resolved": "17%"}}, "failed": {"refractive index": "an error in a change of 76%, against a bar of 3.5% and 18% for predicting no change"}}, "atoms_in_the_cell": {"C": 93, "H": 16}, "density_g_per_cm3": 3.318, "youngs_modulus_gpa": 865.529, "mean_coordination": 3.871, "mean_bond_length_angstrom": 1.499, "formation_energy_ev_per_atom": 0.61, "pressure_gpa": 42.921, "bulk_modulus_gpa": 461.657, "shear_modulus_gpa": 364.425, "hse06_gap_between_levels_at_gamma_ev": 1.311, "failures": ["It gave no response to a field. Its ε∞ was very uneven or far too large, as a level in the gap can make it, and is left out."], "structure_from_the_learned_potential": {"cubic_cell_side_angstrom": 8.277, "positions_angstrom": {"C": [[2.659, 6.053, 8.009], [4.971, 5.002, 6.174], [2.62, 4.708, 1.698], [2.331, 3.964, 6.645], [1.964, 0.582, 0.304], [1.194, 5.892, 7.909], [5.234, 6.343, 5.591], [1.731, 2.964, 5.755], [8.244, 8.189, 6.68], [7.616, 4.2, 3.267], [3.229, 4.721, 0.283], [7.078, 3.671, 6.43], [5.156, 1.696, 0.613], [1.163, 1.665, 0.862], [5.574, 2.464, 7.706], [5.981, 4.152, 5.493], [5.907, 0.453, 6.197], [2.281, 0.675, 7.172], [6.705, 5.952, 7.862], [1.49, 7.84, 3.648], [0.276, 1.124, 1.985], [5.389, 3.424, 4.382], [3.62, 5.6, 2.367], [6.902, 1.415, 3.611], [6.399, 4.53, 4.081], [1.587, 4.852, 4.274], [3.739, 1.894, 2.578], [0.716, 7.004, 1.656], [7.388, 2.24, 4.653], [5.824, 2.083, 4.293], [5.485, 7.044, 1.543], [3.57, 1.393, 6.99], [6.341, 3.697, 7.776], [0.53, 6.783, 6.867], [6.856, 8.261, 4.003], [4.661, 4.96, 0.543], [7.436, 7.356, 2.964], [3.355, 4.974, 5.938], [3.191, 3.581, 7.712], [7.987, 8.052, 1.654], [0.522, 5.774, 0.916], [7.501, 2.294, 6.07], [3.488, 6.374, 3.638], [4.342, 6.252, 1.263], [5.542, 4.976, 7.635], [3.652, 0.381, 2.305], [0.695, 2.063, 6.466], [4.904, 6.602, 4.148], [6.766, 6.57, 5.569], [1.685, 6.756, 5.893], [4.024, 3.918, 3.859], [4.474, 2.562, 1.568], [1.084, 4.538, 7.276], [7.162, 3.363, 2.018], [3.291, 2.664, 3.623], [4.608, 4.65, 2.763], [3.791, 1.484, 5.533], [5.137, 7.926, 7.359], [4.282, 7.149, 6.384], [6.443, 6.361, 2.437], [3.052, 5.029, 4.466], [0.023, 3.233, 4.077], [1.716, 7.999, 5.138], [6.117, 7.285, 0.103], [7.595, 0.818, 7.752], [5.066, 0.968, 4.987], [7.184, 1.862, 2.228], [4.121, 2.702, 7.346], [7.012, 0.088, 0.6], [3.301, 6.968, 0.617], [1.187, 4.83, 1.821], [0.69, 5.248, 3.179], [7.071, 8.003, 5.564], [2.847, 2.249, 4.926], [5.158, 0.045, 2.339], [1.131, 0.677, 6.203], [2.864, 7.646, 3.198], [7.123, 3.963, 0.75], [1.052, 0.913, 3.231], [7.48, 5.274, 0.606], [8.227, 4.567, 6.299], [6.54, 1.523, 6.911], [4.333, 0.66, 8.109], [6.137, 1.006, 1.458], [3.014, 6.289, 6.552], [5.663, 5.555, 3.373], [0.832, 3.928, 5.054], [7.608, 5.943, 6.58], [5.375, 8.056, 3.863], [0.297, 1.947, 7.979], [4.917, 3.883, 1.615], [3.267, 0.107, 0.814], [0.525, 6.756, 3.1]], "H": [[2.76, 3.734, 2.117], [1.798, 7.183, 1.553], [1.909, 1.525, 3.193], [1.293, 8.033, 0.272], [8.003, 2.812, 8.218], [2.667, 7.972, 7.04], [0.945, 3.862, 8.094], [3.931, 7.902, 5.719], [1.449, 5.907, 5.104], [2.752, 0.012, 5.083], [0.765, 2.79, 3.433], [0.522, 1.233, 4.09], [0.842, 3.83, 1.644], [6.993, 5.674, 1.784], [1.778, 2.495, 1.183], [7.159, 6.188, 4.651]]}}, "structure_relaxed_by_dft": {"cubic_cell_side_angstrom": 8.277, "positions_angstrom": {"C": [[2.678, 6.06, 8.053], [4.969, 5.01, 6.188], [2.643, 4.663, 1.683], [2.333, 3.961, 6.652], [1.97, 0.593, 0.308], [1.209, 5.902, 7.91], [5.235, 6.354, 5.596], [1.722, 2.958, 5.772], [8.246, 8.19, 6.668], [7.584, 4.221, 3.281], [3.277, 4.722, 0.302], [7.08, 3.675, 6.421], [5.157, 1.692, 0.62], [1.162, 1.675, 0.862], [5.575, 2.467, 7.709], [5.978, 4.16, 5.508], [5.898, 0.448, 6.209], [2.272, 0.68, 7.171], [6.725, 5.967, 7.82], [1.503, 7.826, 3.616], [0.256, 1.147, 1.978], [5.387, 3.426, 4.407], [3.662, 5.536, 2.376], [6.878, 1.418, 3.603], [6.394, 4.541, 4.119], [1.646, 4.682, 4.157], [3.725, 1.927, 2.579], [0.668, 6.997, 1.65], [7.354, 2.247, 4.646], [5.824, 2.077, 4.331], [5.499, 7.046, 1.56], [3.564, 1.399, 6.974], [6.335, 3.717, 7.749], [0.541, 6.791, 6.851], [6.841, 8.264, 4.013], [4.715, 4.97, 0.569], [7.434, 7.37, 2.97], [3.361, 4.986, 5.964], [3.208, 3.588, 7.723], [7.964, 8.066, 1.664], [0.517, 5.776, 0.909], [7.505, 2.293, 6.063], [3.494, 6.348, 3.628], [4.369, 6.241, 1.305], [5.551, 4.992, 7.624], [3.672, 0.413, 2.274], [0.687, 2.068, 6.471], [4.892, 6.614, 4.159], [6.766, 6.576, 5.546], [1.707, 6.747, 5.87], [4.051, 3.928, 3.9], [4.481, 2.544, 1.602], [1.093, 4.549, 7.268], [6.912, 3.422, 1.994], [3.209, 2.745, 3.623], [4.662, 4.644, 2.799], [3.785, 1.492, 5.522], [5.143, 7.93, 7.371], [4.293, 7.151, 6.413], [6.46, 6.361, 2.447], [3.073, 5.043, 4.48], [8.259, 3.219, 4.052], [1.76, 8.005, 5.11], [6.123, 7.286, 0.114], [7.594, 0.822, 7.748], [5.062, 0.955, 4.993], [7.14, 1.87, 2.222], [4.117, 2.691, 7.361], [7.004, 0.096, 0.602], [3.255, 6.974, 0.779], [1.182, 4.802, 1.791], [0.685, 5.206, 3.149], [7.065, 8.009, 5.567], [2.842, 2.266, 4.941], [5.158, 0.049, 2.336], [1.136, 0.682, 6.189], [2.841, 7.572, 3.052], [7.168, 3.976, 0.662], [1.044, 0.91, 3.221], [7.517, 5.255, 0.532], [8.24, 4.573, 6.278], [6.541, 1.526, 6.914], [4.324, 0.663, 8.107], [6.125, 0.995, 1.466], [3.04, 6.297, 6.596], [5.667, 5.578, 3.405], [0.828, 3.903, 5.031], [7.625, 5.955, 6.541], [5.36, 8.062, 3.87], [0.3, 1.946, 7.977], [5.165, 3.847, 1.712], [3.293, 0.148, 0.819], [0.529, 6.741, 3.105]], "H": [[2.778, 3.685, 2.081], [1.701, 7.218, 1.535], [1.907, 1.521, 3.187], [1.3, 8.047, 0.292], [8.011, 2.814, 8.249], [2.673, 7.985, 7.053], [0.932, 3.873, 8.074], [3.922, 7.905, 5.764], [1.452, 5.97, 5.166], [2.778, 0.031, 5.061], [0.692, 2.75, 3.397], [0.504, 1.202, 4.083], [0.797, 3.812, 1.598], [6.997, 5.653, 1.858], [1.77, 2.51, 1.186], [7.146, 6.21, 4.618]]}}, "run_times": ["melt and quenches on learned NEPs in LAMMPS, and an anneal on PET-MAD-S 1.6, 6 runs (109 to 116 atoms): 6,655 to 15,010 s each on 4 vCPUs (AMD EPYC).", "r²SCAN+rVV10 relaxation in VASP, 6 runs (109 to 116 atoms): 469 to 1,051 s each on 16 vCPUs (AMD EPYC, Intel Xeon).", "r²SCAN response to a field in VASP, with no result, 2 runs: 48 s each on 16 vCPUs (AMD EPYC).", "r²SCAN+rVV10 elastic constants in VASP, 6 runs (109 to 116 atoms): 673 to 1,082 s each on 16 vCPUs (AMD EPYC).", "HSE06 levels in VASP, 4 runs (109 to 116 atoms): 59 to 105 s each on 16 vCPUs (AMD EPYC).", "r²SCAN optical spectrum in VASP, 4 runs (109 to 116 atoms): 212 to 325 s each on 16 vCPUs (AMD EPYC).", "r²SCAN response to a field in VASP, 2 runs (109 to 116 atoms): 594 to 765 s each on 16 vCPUs (AMD EPYC).", "r²SCAN+rVV10 force constants in VASP (116 atoms): 533 s on 16 vCPUs (AMD EPYC).", "r²SCAN+rVV10 force constants in VASP, with no result: 224 s on 16 vCPUs (Intel Xeon)."]}